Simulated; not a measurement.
{"formula": "Cu(PF6)F", "space_group": "Imma", "property": "relaxed structure and formation energy", "method": {"name": "r²SCAN", "program": "dft", "known_error": "On oxides and halides in our tests, it missed measured formation enthalpies by 0.07 eV per atom and volumes by 1% on average. Its competing phases and elements may have used any of our builds. Put on one zero, their energies agreed within 0.13 meV per atom in nine of ten, but about one magnetic run in fifty ended in another state."}, "notes": ["The hull is built from a list of measured and predicted phases of these elements, in the same method. Most of those were relaxed by a learned potential and then loosely by DFT, which in a few left the potential's cell as it was.", "In our tests the cohesive energies of 22 transition metals missed by 0.4 eV per atom on average, and a compound carries its elements' errors in proportion.", "A label such as F1 counts that element's sites, in the structure's order.", "The formation energy is relative to fcc Cu, black P (measured enthalpies usually start from red P or else from white P, which lies higher) and F₂ molecules.", "Our list of phases has no other structure of this formula, so none was compared.", "r²SCAN can choose the wrong magnetic order, or give one to a crystal that really has none."], "caution": "Some of these results are doubtful; see the notes after them.", "structure": {"cell": {"a": 6.822, "b": 10.379, "c": 6.583}, "sites": [["Cu", "4c", 0.25, 0.25, 0.25], ["P", "4a", 0, 0, 0], ["F", "4e", 0, 0.25, 0.3534], ["F", "8h", 0, -0.0212, 0.2372], ["F", "16j", 0.1704, 0.1106, 1.0235]], "relaxed_in": "r²SCAN", "before_relaxation": {"source": "a calculated one from the Open Quantum Materials Database", "space_group": "Imma", "cell": {"a": 6.695, "b": 10.189, "c": 5.578}, "sites": [["Cu", "4c", 0.25, 0.25, 0.25], ["P", "4a", 0, 0, 0], ["F", "4e", 0, 0.25, 0.3906], ["F", "8h", 0, 0.0062, 0.2831], ["F", "16j", 0.1733, 0.1144, 0.9847]]}}, "values": {"formation_energy_eV_per_atom": -2.456, "energy_above_hull_meV_per_atom": 18, "cohesive_energy_eV_per_atom": 3.95, "band_gap_eV": 1.64, "gap_is_direct": true, "least_direct_gap_eV": 1.64, "density_g_per_cm3": 3.24, "volume_Å3_per_atom": 12.95, "magnetic_order": "antiferromagnetic", "kind_of_order_is_decided_in_this_method": true, "net_moment_μB_per_formula_unit": 0.0, "dimensions_of_bonding": 3, "is_polar": false, "nearest_neighbours_Å": {"P–F": 1.58, "Cu–F": 1.84}, "neighbours": {"Cu": "6 F (2 at 1.84 and 4 at 2.15 Å, the nearest two 180° apart) [CuF₆ octahedron, uneven bonds, angles 85 to 95°]", "P": "6 F (2 at 1.58 and 4 at 1.64 Å)", "F1": "2 Cu at 1.84 Å (136° apart)", "F2": "1 P at 1.58 Å", "F3": "1 P at 1.64 Å and 1 Cu at 2.15 Å (P–F–Cu 136°)"}, "shortest_distances_of_other_pairs_Å": {"Cu–Cu": 3.41}, "lowest_mixture_of_other_formulas": [{"formula": "PF5", "space_group": "P6_3/mmc", "share_of_atoms": 0.667, "formation_energy_eV_per_atom": -2.794, "structure_is_from": "the Materials Project"}, {"formula": "CuF2", "space_group": "P2_1/c", "share_of_atoms": 0.333, "formation_energy_eV_per_atom": -1.833, "structure_is_from": "the Materials Project"}], "energy_above_that_mixture_meV_per_atom": 18}, "notes_on_the_results": {"notes": ["DFT reaches this structure both by itself and after a learned potential has taken the relaxation's first steps. No distortion of lower symmetry was looked for, except any that an order of spins or orbitals brings, so the crystal may be unstable against one.", "The crystal's relaxation moved far from the starting structure.", "Through its 6 F, Cu shares corners with 2 Cu (Cu–F–Cu 136°) and 4 P. Through its 6 F, P shares corners with 4 Cu.", "The relaxed crystal is itself among the listed phases, one built by analogy with a form of CuAsF₇.", "The band gap is direct, at the zone-boundary point k = (0.5, 0, 0.5). The valence bands are as high at Γ, to within 0.01 eV. Here k is in the reciprocal axes of the conventional cell.", "Without a U, the gap in r²SCAN of a compound with moments on an open d shell can be several times too narrow."]}, "run_times": {"relaxation_and_ground_state": ["The learned potential PET-MAD, first guess at the structure, which DFT may not use (18 atoms): 15 s on 4 vCPUs (AMD EPYC).", "r²SCAN single point, 7 runs (18 atoms): from 9 s (48 k-points, light settings) to 16 s (48 k-points, spin-polarised, light settings) on 4 vCPUs (AMD EPYC), summing to 92 s.", "r²SCAN single point, 8 runs (spin-polarised): from 9 s (36 atoms, 24 k-points, light settings) to 17 s (36 atoms, 32 k-points, light settings) on 16 vCPUs (AMD EPYC), summing to 99 s.", "r²SCAN relaxation, 5 runs (18 atoms, spin-polarised): from 7 s (3×3×3 k-mesh, 2 steps) to 18 s (48 k-points, 6 steps) on 16 vCPUs (AMD EPYC), summing to 66 s.", "r²SCAN single point, 6 runs (spin-polarised, light settings): from 10 s (18 atoms, 144 k-points) to 16 s (36 atoms, 90 k-points) on 16 vCPUs (AMD EPYC), summing to 73 s.", "r²SCAN single point with band energies, 3 runs (18 atoms, 180 k-points, spin-polarised): from 19 s (bands at 60 k-points) to 27 s (bands at 111 k-points) on 16 vCPUs (AMD EPYC), summing to 69 s.", "Together these used 89 vCPU-minutes."]}}